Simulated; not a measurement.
{"formula": "InNpO4", "space_group": "Cmmm", "property": "electric field gradients and quadrupole couplings", "method": {"name": "r²SCAN+U (U = 1 eV on Np)", "program": "dft", "known_error": "In our tests on 74 crystals, none a known magnet or with a U, 83 quadrupole couplings lay typically 10% from the measured ones, but small ones can be far off, and in four salts with nearly degenerate d orbitals Fe's Mössbauer splittings were mostly 1.6 to 3 times too large."}, "notes": ["The gradients are for atoms at rest. Vzz is the tensor's principal value of largest size. A coupling is the size of eQVzz/h, for the isotope's tabulated quadrupole moment Q (Stone, IAEA, INDC(NDS)-0833, 2021). A site's number counts its element's sites in the structure's order.", "Spin–orbit coupling is left out, which can move the gradients at and beside In and Np. In our tests it moved some heavy elements' by next to nothing, and Bi's in Bi₂Se₃ by over half.", "The gradients are those of the magnetic state, whose order, uneven filling of the orbitals or slight distortion can give a site a gradient or an asymmetry that the structure's symmetry forbids. Where it makes a site's atoms differ, the largest is given. An NQR line leaves out the hyperfine field of that order, which would split it.", "The remaining notes are on the crystal's structure and ground state.", "The ground state's moments on neptunium are the spins alone, without the orbital moments that spin–orbit coupling brings. The real moments on neptunium, and their order, may be quite different, or they may vanish.", "r²SCAN+U can choose the wrong magnetic order, or give one to a crystal that really has none."], "caution": "Some of these results are doubtful; see the notes after them.", "structure": {"cell": {"a": 6.826, "b": 6.899, "c": 3.505}, "sites": [["In", "2a", 0, 0, 0], ["Np", "2c", 0.5, 0, 0.5], ["O", "4h", 0.1995, 0, 0.5], ["O", "4i", 0, 0.3067, 0]], "relaxed_in": "r²SCAN+U (U = 1 eV on Np)", "starting_structure": "a calculated one from the Alexandria database"}, "values": {"sites": {"In": {"Vzz_1e21_V_per_m2": 9.87, "asymmetry": 0.83, "Vzz_axis": "along a", "isotope": "115In", "quadrupole_coupling_size_MHz": 184, "highest_NQR_line_MHz": 28.9}, "Np": {"Vzz_1e21_V_per_m2": null}, "O1": {"Vzz_1e21_V_per_m2": -4.98, "asymmetry": 0.06, "isotope": "17O", "quadrupole_coupling_size_MHz": 3.09, "highest_NQR_line_MHz": 0.925}, "O2": {"Vzz_1e21_V_per_m2": 4.83, "asymmetry": 0.73, "isotope": "17O", "quadrupole_coupling_size_MHz": 2.99, "highest_NQR_line_MHz": 0.826}}}, "ground_state": {"method": "r²SCAN+U", "program": "dft", "energy_above_hull_meV_per_atom": 44, "magnetic_order": "antiferromagnetic"}, "notes_on_the_results": {"notes": ["In 10²¹ V/m², Vzz comes out as −46.7 (asymmetry 0.78) at Np. That isn't given as a value, since the f shell may be partly filled, and this calculation can't be relied on for which of its orbitals are filled.", "By Löwdin's projections, In's p orbital along the axis of Vzz holds 0.34 electrons, and the two across it 0.40 each on average. These counts move charge from anions to cations, so they compare only between sites with like neighbours, and to about 0.03 electron. In our tests an imbalance of under 0.2 electron followed the gradient poorly.", "Where the asymmetry is near 1, Vzz's sign and axis say little.", "The remaining notes are on the crystal's structure and ground state.", "An order of the f orbitals strains the crystal by up to 0.8% and shifts atoms by up to 0.07 Å, which is averaged out in the structure that is given.", "The electrons with a U may settle in several states, and this is the lowest that a search found in this cell."]}, "run_times": {"this_property": ["r²SCAN+U single point with electric field gradients (12 atoms, 224 k-points, spin-polarised): 35 s on 16 vCPUs (Intel Xeon).", "r²SCAN+U single point (12 atoms, 224 k-points, spin-polarised): 27 s on 16 vCPUs (Intel Xeon).", "Together these used 17 vCPU-minutes."]}}